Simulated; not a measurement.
{"series": "exchange with a surface group, as the crystal changes (reaction: BH₃(g) + H* → BH₂* + H₂(g); face: (001)-2×1; cover of the other sites: H; strain: that of growth on Si; at a surface Si atom)", "what_changes": "the crystal", "about": "These values are gathered from the members' own records, and the series may have further members that aren't given here. A pair of members is compared in the methods that have both. The methods disagree on it if two put it in opposite orders, each by more than any stated margin, and it's otherwise too close to tell if one is within that margin. Signs are counted likewise. A percentage is null where the mean size is within the margin. Agreement between methods doesn't show that they're right.", "quantities": [{"quantity": "the reaction energy, in eV", "methods_and_checks": ["Plane-wave PAW DFT on slabs in the DFT code, with no zero-point terms. A learned potential proposed the structures, r²SCAN+rVV10 converged them, and any other method is a single point on those. This sort of step hasn't been checked against measurements. Where 17 of our saddles' energies from the gas were set against experiments, mostly for small molecules on silicon and metals, r²SCAN+rVV10 was off by 0.38 eV on average (70% of their mean size), and too low in 16. On the same structures the error was 0.30 eV (55%) in rev-vdW-DF2, 0.28 eV (51%) in RPBE. RPBE has no dispersion term, so can put a state that dispersion binds, as it does a large adsorbed molecule, far too high. The methods' agreement is therefore also counted without it."], "members": [{"member": "Si", "note": "Its own record lists a doubt.", "r²SCAN+rVV10": -0.14, "HSE06-D3(BJ)": -0.16, "rev-vdW-DF2": -0.24, "RPBE": 0.03, "ωB97M-V": 0.1}, {"member": "Si₀.₅Ge₀.₅", "note": "Its own record lists a doubt.", "r²SCAN+rVV10": -0.1, "HSE06-D3(BJ)": -0.11, "rev-vdW-DF2": -0.17, "RPBE": 0.08, "ωB97M-V": 0.08}, {"member": "Si₀.₇₅Ge₀.₂₅", "note": "Its own record lists a doubt.", "r²SCAN+rVV10": -0.15, "HSE06-D3(BJ)": -0.15, "rev-vdW-DF2": -0.24, "RPBE": 0.03, "ωB97M-V": 0.09}], "agreement": {"margin": 0.03, "all methods but RPBE": {"on_each_member's_sign": {"agree": 0, "disagree": 3}, "on_each_pair's_order": {"agree": 0, "disagree": 0, "too_close_to_tell": 3}}, "all methods": {"on_each_member's_sign": {"agree": 0, "disagree": 3}, "on_each_pair's_order": {"agree": 0, "disagree": 0, "too_close_to_tell": 3}}, "HSE06-D3(BJ) against r²SCAN+rVV10": {"on_each_member's_sign": {"agree": 3, "disagree": 0}, "on_each_pair's_order": {"agree": 2, "disagree": 0, "too_close_to_tell": 1}, "mean_difference": -0.01, "mean_absolute_difference_as_percent_of_the_mean_size": 7.7, "mean_absolute_difference_in_changes_between_members_as_percent_of_their_mean_size": 40.0}, "rev-vdW-DF2 against r²SCAN+rVV10": {"on_each_member's_sign": {"agree": 3, "disagree": 0}, "on_each_pair's_order": {"agree": 2, "disagree": 0, "too_close_to_tell": 1}, "mean_difference": -0.0867, "mean_absolute_difference_as_percent_of_the_mean_size": 66.7, "mean_absolute_difference_in_changes_between_members_as_percent_of_their_mean_size": 60.0}, "ωB97M-V against r²SCAN+rVV10": {"on_each_member's_sign": {"agree": 0, "disagree": 3}, "on_each_pair's_order": {"agree": 0, "disagree": 0, "too_close_to_tell": 3}, "mean_difference": 0.22, "mean_absolute_difference_as_percent_of_the_mean_size": 169.2, "mean_absolute_difference_in_changes_between_members_as_percent_of_their_mean_size": 120.0}, "RPBE against r²SCAN+rVV10": {"on_each_member's_sign": {"agree": 0, "disagree": 1, "too_close_to_tell": 2}, "on_each_pair's_order": {"agree": 2, "disagree": 0, "too_close_to_tell": 1}, "mean_difference": 0.177, "mean_absolute_difference_as_percent_of_the_mean_size": 135.9, "mean_absolute_difference_in_changes_between_members_as_percent_of_their_mean_size": 20.0}}}]}